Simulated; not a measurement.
{"formula": "HfRh2P2", "space_group": "P-3m1", "property": "Bader charges", "method": {"name": "r²SCAN, with Bader's analysis of the density", "program": "our DFT code", "known_error": "In our tests on over 100 crystals, our DFT code's and VASP's mean charges of an element differed by 0.01 e in the median, and by about 0.3 e at most, in perchlorates, where our DFT code's match a calculation with all the electrons."}, "notes": ["A Bader charge is not an oxidation state: in a salt it's usually smaller, and in an alloy it also counts how the atoms share the space.", "Our own script averages the atoms' charges, and gives any maximum of the density on a bond between two like atoms of a non-metal or metalloid to those atoms.", "Electrons between the atoms, as in an electride, count as an atom's unless the density has a maximum there.", "The values leave out spin–orbit coupling."], "values": {"mean_charges_e": {"Hf": 1.81, "Rh": -0.25, "P": -0.65}, "mean_basin_volumes_Å3": {"Hf": 13.0, "Rh": 16.5, "P": 15.8}}, "structure": {"cell": {"a": 3.85, "c": 6.046}, "sites": [["Hf", "1a", 0, 0, 0], ["Rh", "2d", "1/3", "2/3", 0.3523], ["P", "2d", "1/3", "2/3", 0.7484]], "relaxed_in": "r²SCAN", "starting_structure": "a calculated one from the Alexandria database"}, "ground_state": {"method": "r²SCAN", "program": "our DFT code", "energy_above_hull_meV_per_atom": 50, "magnetic_order": "none"}, "run_times": {"this_property": ["Our DFT code, r²SCAN single point with Bader charges (5 atoms, 1,352 k-points): 16 s on 4 vCPUs (AMD EPYC)."]}}